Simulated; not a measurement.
{"formula": "Ba2Si", "space_group": "P-62m", "property": "electric field gradients and quadrupole couplings", "method": {"name": "r²SCAN", "program": "dft", "known_error": "These runs use's own PAW data, which differ from the ground state's."}, "notes": ["The gradients are for atoms at rest. Vzz is the tensor's principal value of largest size. A coupling is the size of eQVzz/h, for the isotope's tabulated quadrupole moment Q (Stone, IAEA, INDC(NDS)-0833, 2021). A site's number counts its element's sites in the structure's order."], "caution": "Some of these results are doubtful; see the notes after them.", "structure": {"cell": {"a": 8.743, "c": 5.197}, "sites": [["Ba", "3f", 0.4089, 0, 0], ["Ba", "3g", 0.7378, 0, 0.5], ["Si", "1a", 0, 0, 0], ["Si", "2d", "1/3", "2/3", 0.5]], "relaxed_in": "r²SCAN", "starting_structure": "a calculated one from the Alexandria database"}, "values": {"sites": {"Ba1": {"Vzz_1e21_V_per_m2": 12.8, "asymmetry": 0.2, "Vzz_axis": "at right angles to c (towards a neighbouring Si)", "isotope": "137Ba", "quadrupole_coupling_size_MHz": 72.9, "highest_NQR_line_MHz": 36.7}, "Ba2": {"Vzz_1e21_V_per_m2": -4.9, "asymmetry": 0.8, "Vzz_axis": "at right angles to c", "isotope": "137Ba", "quadrupole_coupling_size_MHz": 27.9, "highest_NQR_line_MHz": 15.4}, "Si1": {"Vzz_1e21_V_per_m2": -2.48, "asymmetry": 0.0}, "Si2": {"Vzz_1e21_V_per_m2": 1.89, "asymmetry": 0.0}}}, "ground_state": {"method": "r²SCAN", "program": "dft", "energy_above_hull_meV_per_atom": 34, "magnetic_order": "none"}, "notes_on_the_results": {"notes": ["At Si1 and Si2, a coarser mesh of k-points may change the gradient by up to a quarter, or by 0.04 × 10²¹ V/m² where it is small.", "The remaining notes are on the crystal's structure and ground state.", "The crystal lies 34 meV per atom above another structure of this formula, one from the Materials Project in space group Pnma.", "The ground state's bands, in r²SCAN, touch or overlap only slightly, and that functional can close a real gap."]}, "run_times": {"this_property": ["r²SCAN single point with electric field gradients (9 atoms, 1,600 k-points): 2.4 min on 4 vCPUs (Intel Xeon).", "r²SCAN single point with electric field gradients on a coarser k-mesh as a check (9 atoms, 768 k-points): 37 s on 4 vCPUs (Intel Xeon).", "Together these used 12 vCPU-minutes."]}}